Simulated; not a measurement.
{"formula": "K2Os3VO12", "space_group": "Cm", "property": "band gap", "method": {"name": "HSE06, without phonons or spin–orbit coupling", "program": "dft", "known_error": "In our one test on a magnet of a 4d or 5d metal HSE06's gap was about 2 eV wider than the measured one, and in 44 magnetic insulators of 3d metals it missed by 0.7 eV on average."}, "notes": ["Whether the gap is direct is judged in the zone of the magnetic cell, which is twice as large as the crystal's primitive cell and folds its bands.", "HSE06 with spin–orbit coupling isn't set up here for magnets.", "Spin–orbit coupling, which is left out, may change this gap.", "The remaining notes are on the crystal's structure and ground state.", "Without a U, r²SCAN can turn an insulating oxide or halide with moments into a metal.", "The magnetic orders were compared without spin–orbit coupling, which is strong on Os, and can change which is lowest.", "r²SCAN can give a metal moments that are too large, or that the real one lacks, and can choose the wrong order."], "caution": "Some of these results are doubtful; see the notes after them.", "values": {"band_gap_eV": 0.36, "gap_type": "indirect, but nearly direct", "least_direct_gap_eV": 0.38, "band_gap_with_spin_orbit_eV": null}, "structure": {"cell": {"a": 12.318, "b": 7.118, "c": 7.002, "beta": 123.46}, "sites": [["K", "2a", 0, 0, 0], ["K", "2a", 0.2587, 0, 0.7484], ["Os", "2a", 0.5831, 0, 0.2967], ["Os", "4b", 0.3458, 0.2496, 0.3299], ["V", "2a", 0.6158, 0, 0.8409], ["O", "2a", 0.2742, 0, 0.2494], ["O", "2a", 0.5221, 0, 0.9819], ["O", "2a", 0.6362, 0, 0.6123], ["O", "2a", 0.9059, 0, 0.3655], ["O", "4b", 0.211, 0.313, 0.3711], ["O", "4b", 0.2148, 0.3117, 0.993], ["O", "4b", 0.458, 0.1912, 0.6261], ["O", "4b", 0.4604, 0.1963, 0.2324]], "relaxed_in": "r²SCAN", "starting_structure": "a calculated one from the Alexandria database"}, "ground_state": {"method": "r²SCAN", "program": "dft", "energy_above_hull_meV_per_atom": 55, "band_gap_eV": 0.0, "band_gap_with_spin_orbit_eV": 0.0, "magnetic_order": "antiferromagnetic"}, "notes_on_the_results": {"notes": ["HSE06 can hold up moments and open a false gap in a compound of a 4d or 5d metal that is really a metal, as many ruthenates and molybdates are.", "The remaining notes are on the crystal's structure and ground state.", "The crystal's relaxation began in space group R-3m with 18 atoms in the primitive cell, and didn't keep that symmetry.", "Against the structure on which the magnetic orders were first compared, the lowest one's relaxation strains the crystal by up to 3.0% and shifts atoms by up to 0.50 Å.", "Spin–orbit coupling takes the ground state's density of states at the Fermi level from 0.19 to 0.27 per eV per atom."]}, "run_times": {"this_property": ["HSE06 single point with band energies, 3 runs (36 atoms, 32 k-points, spin-polarised): from 3.0 min (bands at 6 k-points) to 3.8 min (bands at 5 k-points) on 32 vCPUs (Intel Xeon), summing to 10 min.", "PBEsol+U single point, 6 runs (36 atoms, 4 k-points, spin-polarised): 13 to 25 s each on 4 vCPUs (Intel Xeon), summing to 2.1 min.", "PBEsol+U search for the lowest filling of the orbitals (36 atoms, 4 k-points, spin-polarised, light settings): 6.5 min on 4 vCPUs (Intel Xeon).", "Together these used 6.2 vCPU-hours."]}}